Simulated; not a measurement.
{"formula": "CsRbAlF6", "space_group": "P3m1", "property": "Bader charges", "method": {"name": "r²SCAN, with Bader's analysis of the density", "program": "our DFT code", "known_error": "In our tests on over 100 crystals, our DFT code's and VASP's mean charges of an element differed by 0.01 e in the median, and by about 0.3 e at most, in perchlorates, where our DFT code's match a calculation with all the electrons."}, "notes": ["A Bader charge is not an oxidation state: in a salt it's usually smaller, and in an alloy it also counts how the atoms share the space.", "Our own script averages the atoms' charges, and gives any maximum of the density on a bond between two like atoms of a non-metal or metalloid to those atoms.", "Electrons between the atoms, as in an electride, count as an atom's unless the density has a maximum there.", "The remaining notes are on the crystal's structure and ground state.", "r²SCAN can give a metal moments that are too large, or that the real one lacks, and can choose the wrong order."], "caution": "The crystal's structure or ground state is in some doubt; see the notes after the results.", "structure": {"cell": {"a": 5.983, "c": 4.89}, "sites": [["Cs", "1a", 0, 0, 0], ["Rb", "1b", "1/3", "2/3", 0.3974], ["Al", "1c", "2/3", "1/3", 0.6883], ["F", "3d", 0.5225, 0.4775, 0.8948], ["F", "3d", 0.8097, 0.1903, 0.4794]], "relaxed_in": "r²SCAN", "starting_structure": "a calculated one from the Alexandria database"}, "values": {"mean_charges_e": {"Cs": 0.94, "Rb": 0.93, "Al": 2.63, "F": -0.75}, "mean_basin_volumes_Å3": {"Cs": 31.5, "Rb": 25.6, "Al": 3.0, "F": 15.3}}, "ground_state": {"method": "r²SCAN", "program": "our DFT code", "energy_above_hull_meV_per_atom": 62, "magnetic_order": "ferromagnetic", "kind_of_order_is_decided_in_this_method": false}, "notes_on_the_results": {"notes": ["The remaining notes are on the crystal's structure and ground state.", "The magnetic order is undecided, since the lowest states are too close to rank with confidence.", "The crystal's carriers and moments are those of holes in its anions' p bands. A functional without exact exchange spreads such holes too far, and so can a hybrid on the same symmetric structure. A real crystal would probably trap them, on single anions or in bonds between two, and not be a magnetic metal."]}, "run_times": {"this_property": ["Our DFT code, r²SCAN single point with Bader charges (9 atoms, 750 k-points, spin-polarised): 45 s on 16 vCPUs (Intel Xeon)."]}}